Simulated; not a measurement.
{"formula": "La3TaO7", "space_group": "Cmcm", "property": "Raman spectrum", "method": {"name": "harmonic modes at Γ, from force constants, Born charges and Raman tensors by perturbation theory in r²SCAN, with Placzek's formula for a powder's areas at 532 nm and 300 K, off resonance", "program": "The DFT code, with our own scripts for the modes, their symmetries and their areas", "known_error": "In our tests on 40 insulators, half of 110 measured Raman lines were met within 1.4%, and nine in ten within 7%; none of those crystals had an imaginary mode at Γ."}, "notes": ["Strongest means of largest area. Widths aren't calculated, and a narrow line may stand taller.", "Wavevectors q are in the reciprocal axes of the conventional cell.", "The values leave out spin–orbit coupling.", "The remaining notes are on the crystal's structure and ground state.", "In a wide-gap oxide of Ti, V, Nb, Ta, Mo or W, the gap in r²SCAN is typically 0 to 15% below the measured edge of absorption, by our tests."], "caution": "Some of these results are doubtful; see the notes after them.", "values": {"lines_allowed_by_symmetry": 27, "strongest_line_cm-1": null, "strongest_line_percent_of_area": null, "strongest_line_efficiency_1e-9_per_cm_per_sr": null, "total_efficiency_1e-9_per_cm_per_sr": null, "lines": [{"frequency_cm-1": 84, "symmetry": "Ag", "area_percent_of_strongest": null, "kinetic_energy_and_motion": "La 96%"}, {"frequency_cm-1": 117, "symmetry": "B2g", "area_percent_of_strongest": null, "kinetic_energy_and_motion": "O 72%, La 28%"}, {"frequency_cm-1": 120, "symmetry": "B1g", "area_percent_of_strongest": null, "kinetic_energy_and_motion": "La 98%"}, {"frequency_cm-1": 123, "symmetry": "B1g", "area_percent_of_strongest": null, "kinetic_energy_and_motion": "O 92%"}, {"frequency_cm-1": 129, "symmetry": "Ag", "area_percent_of_strongest": null, "kinetic_energy_and_motion": "La 97%"}, {"frequency_cm-1": 168, "symmetry": "B2g", "area_percent_of_strongest": null, "kinetic_energy_and_motion": "La 72%, O 28%"}, {"frequency_cm-1": 175, "symmetry": "B3g", "area_percent_of_strongest": null, "kinetic_energy_and_motion": "La 95%"}, {"frequency_cm-1": 185, "symmetry": "B1g", "area_percent_of_strongest": null, "kinetic_energy_and_motion": "La 79%, O 21%"}, {"frequency_cm-1": 225, "symmetry": "B1g", "area_percent_of_strongest": null, "kinetic_energy_and_motion": "O 99%"}, {"frequency_cm-1": 230, "symmetry": "Ag", "area_percent_of_strongest": null, "kinetic_energy_and_motion": "O 98%"}, {"frequency_cm-1": 296, "symmetry": "B2g", "area_percent_of_strongest": null, "kinetic_energy_and_motion": "O 100%"}, {"frequency_cm-1": 301, "symmetry": "B1g", "area_percent_of_strongest": null, "kinetic_energy_and_motion": "O 86%"}, {"frequency_cm-1": 323, "symmetry": "B3g", "area_percent_of_strongest": null, "kinetic_energy_and_motion": "O 97%"}, {"frequency_cm-1": 349, "symmetry": "B2g", "area_percent_of_strongest": null, "kinetic_energy_and_motion": "O 100%"}, {"frequency_cm-1": 355, "symmetry": "Ag", "area_percent_of_strongest": null, "kinetic_energy_and_motion": "O 97%"}, {"frequency_cm-1": 369, "symmetry": "B3g", "area_percent_of_strongest": null, "kinetic_energy_and_motion": "O 100%"}, {"frequency_cm-1": 371, "symmetry": "Ag", "area_percent_of_strongest": null, "kinetic_energy_and_motion": "O 99%"}, {"frequency_cm-1": 406, "symmetry": "B1g", "area_percent_of_strongest": null, "kinetic_energy_and_motion": "O 100%"}, {"frequency_cm-1": 435, "symmetry": "Ag", "area_percent_of_strongest": null, "kinetic_energy_and_motion": "O 100%"}, {"frequency_cm-1": 446, "symmetry": "B1g", "area_percent_of_strongest": null, "kinetic_energy_and_motion": "O 100%"}, {"frequency_cm-1": 448, "symmetry": "B3g", "area_percent_of_strongest": null, "kinetic_energy_and_motion": "O 99%"}, {"frequency_cm-1": 506, "symmetry": "Ag", "area_percent_of_strongest": null, "kinetic_energy_and_motion": "O 100%"}, {"frequency_cm-1": 545, "symmetry": "B2g", "area_percent_of_strongest": null, "kinetic_energy_and_motion": "O 100%; stretches Ta–O"}, {"frequency_cm-1": 594, "symmetry": "B3g", "area_percent_of_strongest": null, "kinetic_energy_and_motion": "O 100%; stretches Ta–O"}, {"frequency_cm-1": 620, "symmetry": "B1g", "area_percent_of_strongest": null, "kinetic_energy_and_motion": "O 100%; stretches Ta–O"}, {"frequency_cm-1": 715, "symmetry": "Ag", "area_percent_of_strongest": null, "kinetic_energy_and_motion": "O 100%; stretches Ta–O"}, {"frequency_cm-1": 843, "symmetry": "B3g", "area_percent_of_strongest": null, "kinetic_energy_and_motion": "O 100%; stretches Ta–O"}], "optical_modes_by_where_symmetry_allows_them": {"Raman": "8Ag + 8B1g + 5B2g + 6B3g", "infrared": "9B1u + 11B2u + 9B3u", "neither Raman nor infrared": "7Au"}, "mean_electronic_permittivity": 4.48}, "structure": {"cell": {"a": 11.198, "b": 7.58, "c": 7.778}, "sites": [["La", "4a", 0, 0, 0], ["La", "8g", 0.227, 0.2982, 0.25], ["Ta", "4b", 0, 0.5, 0], ["O", "4c", 0, 0.4375, 0.25], ["O", "8g", 0.1301, 0.0246, 0.25], ["O", "16h", 0.1242, 0.315, 0.533]], "relaxed_in": "r²SCAN", "starting_structure": "a calculated one from the Materials Project"}, "ground_state": {"method": "r²SCAN", "program": "dft", "energy_above_hull_meV_per_atom": 0, "magnetic_order": "none"}, "notes_on_the_results": {"notes": ["By the unsettled areas, the line of largest area, at 349 cm⁻¹ and of symmetry B2g, has an efficiency of 200 × 10⁻⁹ per cm and steradian, and 28% of the area of all the lines. Together, they have 720 in the same unit.", "No strongest line or area counts as a value, since the structure is unstable as calculated.", "An imaginary frequency means that in r²SCAN the crystal would distort along that vibration. Moving the atoms along the vibration at 32i cm⁻¹ would lower the space group to Cmc2_1.", "An imaginary mode, B1u at 32i cm⁻¹, isn't Raman-active, and so isn't among the lines.", "Its harmonic spectrum, by frozen waves, has a mode of 42i cm⁻¹ at the zone-boundary point q = (1, 0, 0), so the crystal may distort at 0 K, and all of this is for the undistorted structure."]}, "run_times": {"this_property": ["r²SCAN DFPT Γ-point phonons, permittivity and Born charges with their ground state (22 atoms, 36 k-points, 36-point k-mesh for the density and further k-points of its own for the field's response): 61 s on 16 vCPUs (AMD EPYC).", "r²SCAN DFPT Γ-point phonons with their ground state (22 atoms, 128 k-points): 2.0 min on 16 vCPUs (AMD EPYC).", "r²SCAN DFPT Raman tensors and χ⁽²⁾ with their ground state (22 atoms, 18 k-points, 100-point k-mesh for the density and further k-points of its own for the field's response): 65 s on 16 vCPUs (AMD EPYC).", "Together these used 66 vCPU-minutes."]}}